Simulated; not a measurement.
{"formula": "Pt2Al3", "space_group": "P-3m1", "property": "barrier to an atom's migration", "of": {"atom": "Al", "mechanism": "interstitial", "path": "the easiest that leads in all three directions"}, "method": {"name": "r²SCAN in a supercell, on paths from nudged elastic bands in the learned potential PET-MAD", "program": "The DFT code, with UPET 0.3.1 and ASE 3.30 for the paths"}, "notes": ["The barrier is the least energy, above the lowest form of one isolated interstitial, at which the hops that were found join into one network in three directions. The energy to make the interstitial, its binding to other defects, and zero-point motion are left out.", "The supercell has 45 atoms and repeats every 9.0 Å, with the crystal's lattice held. The interstitial is neutral, since the crystal is a metal.", "The potential's own values, the hops' lengths and the size corrections come from structures that the learned potential PET-MAD relaxed and DFT didn't. The potential was trained on r²SCAN.", "Each energy has its own size correction, for the strain between the defect and its periodic copies, which the potential finds in a cell of 315 atoms.", "Fixed settings of the search for hops, unless a run says otherwise: BFGS relaxes the defect's forms to 0.015 eV/Å or for 150 steps, whichever comes first. A band starts with 5 to 9 images between its ends, and has springs of 1 eV/Å² and the improved tangent. FIRE moves it to 0.3 eV/Å or for 25 steps, and then, with its top image climbing and looser limits for the others, to 0.04 eV/Å or for 80 steps. A band that passes a resting place is split there. A top image that hasn't settled is then moved on its own, by BFGS. A hop is given up if its ends relax to other places, if over 0.12 eV/Å is left on its top image, or if an atom jumps over 2.2 Å between images. In a larger cell BFGS relaxes each form and saddle to 0.01 eV/Å or for 110 steps, with a saddle kept from moving along its band. Any band still running 120 minutes into the search is stopped, and so is any relaxation at 180 minutes.", "Fixed settings of DFT's correction of a hop: it takes up to 10 quasi-Newton steps, which start from the potential's force constants and move no atom over 0.2 Å. They end once the next is predicted to change the energy by under 0.02 eV, or 0.06 after the last that is allowed, and that change is added. A saddle whose first forces reach 0.15 eV/Å (rms) is also tested by a step off it, if any step is left.", "The values leave out spin–orbit coupling."], "caution": "Some of these results are doubtful; see the notes after them.", "values": {"barrier_in_all_three_directions_eV": 1.28, "hops_calculated_in_DFT": [{"between": "two like interstitial sites", "atoms_move_by_Å": [2.49, 2.48], "saddle_above_the_lowest_form_eV": 1.28}], "neighbours_of_the_atom_that_moves_farthest": {"at_the_limiting_saddle": "3 Pt at 2.46 to 2.52 Å and 4 Al at 2.57 to 2.72 Å", "nearest_other_atom_there": "Al at 3.03 Å", "nearest_Pt_there_had_they_not_moved": "2.44 to 2.65 Å"}, "size_correction_in_the_barrier_eV": 0.06, "by_the_learned_potential_alone": {"barrier_in_all_three_directions_eV": 1.01, "energies_along_the_limiting_hop_without_size_correction_eV": [0.0, 0.36, 0.85, 0.95, 0.83, 0.35, 0.0], "limiting_hop_bows_by_Å": 0.0}}, "structure": {"cell": {"a": 4.211, "c": 5.189}, "sites": [["Pt", "2d", "1/3", "2/3", 0.1662], ["Al", "1a", 0, 0, 0], ["Al", "2d", "1/3", "2/3", 0.647]], "relaxed_in": "r²SCAN", "starting_structure": "a calculated one from the Materials Project"}, "ground_state": {"method": "r²SCAN", "program": "dft", "energy_above_hull_meV_per_atom": 0, "magnetic_order": "none"}, "notes_on_the_results": {"notes": ["As the potential relaxes it, without DFT, the interstitial is at (0.00, 0.00, 0.45), with 8 Al at 2.66 to 2.93 Å and 6 Pt at 2.73 to 3.10 Å.", "The path also needs 1 other kind of hop, with a lower saddle, which this calculation left to the potential. As the potential relaxes it, the interstitial has equivalent places 0.5 Å apart, which the search counts as one. No saddle was sought for the step between them, so if the path needs that step, the barrier may be higher.", "On the potential's interstitial and saddle, r²SCAN found forces of 0.10 eV/Å (rms). Relaxing them in r²SCAN moved atoms by up to 0.20 Å. That took 1 step for the interstitial and 1 step for the saddle.", "The easiest path, which crosses the crystal along c, takes 0.71 eV, by a calculation that rests partly on structures which only the potential relaxed.", "In the supercell the potential has 0.48 eV for the saddle that limits its own easiest path, and on the same structures, with no atom moved, a second potential, PET-OMat, has 0.58 eV.", "The search follows a limited number of forms and hops, and can miss a lower path. Of 3 candidate hops, 2 were followed to a saddle.", "The remaining notes are on the crystal's structure and ground state.", "Learned potentials relaxed some other structures of this formula and put them higher, and DFT didn't calculate them, so one may still be lower."]}, "run_times": {"this_property": ["The learned potential PET-MAD, relaxations and nudged elastic bands for an interstitial's hops (46 atoms, at least 2 paths, minima and saddles relaxed again with 316 atoms): 92 s on 16 vCPUs (Intel Xeon).", "The learned potential PET-MAD, finite-difference Hessian to precondition DFT's steps, 2 runs (46 atoms): 28 to 42 s each on 4 vCPUs (AMD EPYC).", "r²SCAN single point, 4 runs (46 atoms, 108 k-points): 29 to 63 s each on 16 vCPUs (AMD EPYC), summing to 3.0 min.", "Together these used 77 vCPU-minutes."]}}